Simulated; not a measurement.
{"formula": "Ba2AgGa4Sn3", "space_group": "P-4m2", "property": "electric field gradients and quadrupole couplings", "method": {"name": "r²SCAN", "program": "dft", "known_error": "In our tests on 74 crystals, 83 quadrupole couplings of various elements lay typically 10% from the measured ones, and within 25% four times in five, though small ones can be far off."}, "notes": ["The gradients are for atoms at rest. Vzz is the tensor's principal value of largest size. A coupling is the size of eQVzz/h, for the isotope's tabulated quadrupole moment Q (Stone, IAEA, INDC(NDS)-0833, 2021). A site's number counts its element's sites in the structure's order.", "Spin–orbit coupling is left out, which can move the gradients at and beside Sn. In our tests it moved some heavy elements' by next to nothing, and Bi's in Bi₂Se₃ by over half."], "caution": "Some of these results are doubtful; see the notes after them.", "structure": {"cell": {"a": 4.886, "c": 10.956}, "sites": [["Ba", "2g", 0, 0.5, 0.249], ["Ag", "1a", 0, 0, 0], ["Ga", "1c", 0.5, 0.5, 0.5], ["Ga", "1d", 0, 0, 0.5], ["Ga", "2g", 0, 0.5, 0.8773], ["Sn", "1b", 0.5, 0.5, 0], ["Sn", "2g", 0, 0.5, 0.627]], "relaxed_in": "r²SCAN", "starting_structure": "a calculated one from the Alexandria database"}, "values": {"sites": {"Ba": {"Vzz_1e21_V_per_m2": -2.44, "asymmetry": 0.32, "isotope": "137Ba", "quadrupole_coupling_size_MHz": 13.9, "highest_NQR_line_MHz": 7.08}, "Ag": {"Vzz_1e21_V_per_m2": -4.74, "asymmetry": 0.0}, "Ga1": {"Vzz_1e21_V_per_m2": -3.7, "asymmetry": 0.0, "Vzz_axis": "along c", "isotope": "69Ga", "quadrupole_coupling_size_MHz": 15.3, "highest_NQR_line_MHz": 7.66}, "Ga2": {"Vzz_1e21_V_per_m2": -3.93, "asymmetry": 0.0, "Vzz_axis": "along c", "isotope": "69Ga", "quadrupole_coupling_size_MHz": 16.3, "highest_NQR_line_MHz": 8.13}, "Ga3": {"Vzz_1e21_V_per_m2": -3.93, "asymmetry": 0.28, "Vzz_axis": "at right angles to c", "isotope": "69Ga", "quadrupole_coupling_size_MHz": 16.3, "highest_NQR_line_MHz": 8.24}, "Sn1": {"Vzz_1e21_V_per_m2": -17.7, "asymmetry": 0.0}, "Sn2": {"Vzz_1e21_V_per_m2": -0.63, "asymmetry": 0.5}}}, "ground_state": {"method": "r²SCAN", "program": "dft", "energy_above_hull_meV_per_atom": 64, "magnetic_order": "none"}, "notes_on_the_results": {"notes": ["By Löwdin's projections, Ga1's p orbital along the axis of Vzz holds 0.74 electrons, and the two across it 0.61 each on average; Ga2's p orbital along the axis of Vzz holds 0.73 electrons, and the two across it 0.61 each on average; Ga3's p orbital along the axis of Vzz holds 0.91 electrons, and the two across it 0.70 each on average. These counts move charge from anions to cations, so they compare only between sites with like neighbours, and to about 0.03 electron. In our tests such counts followed large changes of a gradient, but not always those of about 10%.", "At Ba, Ag, Sn1 and Sn2, a coarser mesh of k-points may change the gradient by up to a quarter, or by 0.04 × 10²¹ V/m² where it is small."]}, "run_times": {"this_property": ["r²SCAN single point with electric field gradients (10 atoms, 1,440 k-points): 23 s on 16 vCPUs (AMD EPYC).", "r²SCAN single point with electric field gradients (10 atoms, 648 k-points): 44 s on 4 vCPUs (AMD EPYC).", "r²SCAN single point (10 atoms, 384 k-points): 45 s on 4 vCPUs (AMD EPYC).", "Together these used 12 vCPU-minutes."]}}